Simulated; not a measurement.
{"formula": "C14H12BrNO2", "space_group": "Pc", "property": "relaxed structure and formation energy", "method": {"name": "r²SCAN+rVV10", "program": "dft", "known_error": "On molecular and organic crystals with hydrogen in our tests, none with a Hubbard U, it put 14 formation energies 0.1 eV per atom below their measured enthalpies, and made volumes 5% too small, on average. Its competing phases and elements may have used any of our builds. Put on one zero, their energies agreed within 0.13 meV per atom in nine of ten, but about one magnetic run in fifty ended in another state."}, "notes": ["The hull is built from a list of measured and predicted phases of these elements, in the same method. Most of those were relaxed by a learned potential and then loosely by DFT, which in a few left the potential's cell as it was.", "The formation energy leaves out zero-point energy, which matters with so much hydrogen.", "The cohesive energy is relative to free atoms, and not to free molecules.", "An organic compound can lie far above the hull and still keep, since its bonds change only over high barriers.", "The groups are judged by their atoms' distances, and leave out bonds to metals.", "A label such as C1 counts that element's sites, in the structure's order.", "The formation energy is relative to graphite, H₂ molecules, O₂ molecules, N₂ molecules and solid Br₂.", "Our list of phases has no other structure of this formula, so none was compared.", "In a crystal of molecules, the gap in r²SCAN+rVV10 was typically 35 to 45% narrower than by G₀W₀ in our tests."], "structure": {"cell": {"a": 12.549, "b": 4.339, "c": 11.818, "beta": 113.32}, "sites": [["C", "2a", 0, 0.018, 0], ["C", "2a", 0.0054, 0.1415, 0.8927], ["C", "2a", 0.1576, 0.3159, 0.5454], ["C", "2a", 0.2423, 0.4708, 0.123], ["C", "2a", 0.2421, 0.3726, 0.237], ["C", "2a", 0.3279, 0.3611, 0.0853], ["C", "2a", 0.3278, 0.1703, 0.31], ["C", "2a", 0.4139, 0.1641, 0.1595], ["C", "2a", 0.4137, 0.0678, 0.2726], ["C", "2a", 0.5903, 0.0967, 0.6954], ["C", "2a", 0.828, 0.3185, 0.9608], ["C", "2a", 0.8323, 0.4421, 0.8545], ["C", "2a", 0.9102, 0.1115, 0.0344], ["C", "2a", 0.9225, 0.3508, 0.8218], ["H", "2a", 0.0751, 0.0794, 0.8649], ["H", "2a", 0.1109, 0.378, 0.7094], ["H", "2a", 0.1625, 0.2663, 0.4571], ["H", "2a", 0.3283, 0.4354, -0.0021], ["H", "2a", 0.3279, 0.0917, 0.3971], ["H", "2a", 0.4789, 0.0896, 0.8318], ["H", "2a", 0.5634, 0.3288, 0.7095], ["H", "2a", 0.6318, -0.0167, 0.785], ["H", "2a", 0.6512, 0.11, 0.651], ["H", "2a", 0.7685, 0.392, 0.2993], ["H", "2a", 0.9055, 0.0172, 0.1171], ["H", "2a", 0.9285, 0.4502, 0.7403], ["O", "2a", 0.1601, 0.4723, 0.2747], ["O", "2a", 0.4947, 0.0783, 0.1152], ["N", "2a", 0.0797, 0.1937, 0.5776], ["Br", "2a", 0.7042, 0.4371, 0.0063]], "relaxed_in": "r²SCAN+rVV10", "before_relaxation": {"source": "a measured one from the Crystallography Open Database", "space_group": "Pc", "cell": {"a": 12.685, "b": 4.516, "c": 12.138, "beta": 113.92}, "sites": [["C", "2a", 0, 0.0078, 0], ["C", "2a", 0.0042, 0.1184, 0.8956], ["C", "2a", 0.1552, 0.3209, 0.5479], ["C", "2a", 0.2403, 0.4727, 0.1244], ["C", "2a", 0.2422, 0.3786, 0.2366], ["C", "2a", 0.3224, 0.359, 0.0873], ["C", "2a", 0.3275, 0.1842, 0.3055], ["C", "2a", 0.4072, 0.1691, 0.157], ["C", "2a", 0.4095, 0.0819, 0.2682], ["C", "2a", 0.5781, 0.101, 0.6827], ["C", "2a", 0.832, 0.2977, 0.9613], ["C", "2a", 0.8351, 0.4152, 0.8587], ["C", "2a", 0.9126, 0.1, 0.0331], ["C", "2a", 0.9221, 0.3243, 0.8263], ["H", "2a", 0.0615, 0.0558, 0.8717], ["H", "2a", 0.1187, 0.4073, 0.7259], ["H", "2a", 0.1556, 0.2735, 0.4736], ["H", "2a", 0.3195, 0.414, 0.0123], ["H", "2a", 0.3293, 0.1208, 0.3792], ["H", "2a", 0.4668, 0.0459, 0.8172], ["H", "2a", 0.5539, 0.3041, 0.6752], ["H", "2a", 0.6045, 0.0405, 0.7653], ["H", "2a", 0.6398, 0.0806, 0.6565], ["H", "2a", 0.7802, 0.448, 0.3125], ["H", "2a", 0.9087, 0.0284, 0.1031], ["H", "2a", 0.9262, 0.4013, 0.7571], ["O", "2a", 0.1636, 0.4804, 0.2763], ["O", "2a", 0.484, 0.0795, 0.1102], ["N", "2a", 0.0792, 0.2001, 0.5775], ["Br", "2a", 0.7102, 0.4167, 0.0066]]}}, "values": {"formation_energy_eV_per_atom": -0.111, "energy_above_hull_meV_per_atom": 265, "cohesive_energy_eV_per_atom": 5.04, "band_gap_eV": 2.2, "gap_is_direct": true, "least_direct_gap_eV": 2.2, "density_g_per_cm3": 1.72, "volume_Å3_per_atom": 9.85, "magnetic_order": "none", "covalent_groups_of_non_metals_per_formula_unit": {"C14H12BrNO2": 1}, "dimensions_of_bonding": 0, "is_polar": true, "nearest_neighbours_Å": {"H–O": 1.01, "C–H": 1.08, "C–N": 1.3, "C–O": 1.34, "C–C": 1.38, "C–Br": 1.91}, "neighbours": {"C1": "1 N at 1.40 Å and 2 C at 1.40 Å", "C2, C6, C7, C9, C12, C13 and C14": "1 H at 1.08 Å and 2 C at 1.38 to 1.40 Å (C–C–C 118 to 121°)", "C3": "1 H at 1.09 Å, 1 N at 1.30 Å and 1 C at 1.43 Å (N–C–C 122°)", "C4": "3 C (1 at 1.40, 1 at 1.41 and 1 at 1.43 Å)", "C5 and C8": "1 O at 1.34 to 1.36 Å and 2 C at 1.38 to 1.41 Å", "C10": "3 H (2 at 1.09 and 1 at 1.10 Å) and 1 O at 1.42 Å", "C11": "2 C at 1.38 and 1.39 Å (122° apart) and 1 Br at 1.91 Å", "H1, H3, H4, H5, H6, H7, H8, H9, H10, H11 and H12": "1 C at 1.08 to 1.10 Å", "H2": "1 O at 1.01 Å, facing 1 N at 1.65 Å (O–H···N 151°)", "O1": "1 H at 1.01 Å and 1 C at 1.34 Å", "O2": "2 C at 1.36 and 1.42 Å (117° apart)", "N": "2 C at 1.30 and 1.40 Å (120° apart)", "Br": "1 C at 1.91 Å"}, "lowest_mixture_of_other_formulas": [{"formula": "C", "share_of_atoms": 0.433}, {"formula": "H2O", "space_group": "R-3", "share_of_atoms": 0.2, "formation_energy_eV_per_atom": -1.067, "structure_is_from": "the Materials Project"}, {"formula": "NH4Br", "space_group": "P-43m", "share_of_atoms": 0.2, "formation_energy_eV_per_atom": -0.6, "structure_is_from": "the Materials Project"}, {"formula": "CH4", "space_group": "I-43m", "share_of_atoms": 0.167, "formation_energy_eV_per_atom": -0.258, "structure_is_from": "the Materials Project"}], "energy_above_that_mixture_meV_per_atom": 265}, "measured": ["Measured at 296 K: a = 12.685 Å, b = 4.516 Å, c = 12.138 Å and β = 113.92° (Acta Crystallographica C, 2007; COD 2015842). The relaxed volume is 7.0% smaller. In the measured cell, the relaxed fractional coordinates put every atom but H within 0.16 Å of its measured place, and every H within 0.41 Å. A measured place of H is often rough, above all where it was found with X-rays, which hardly see H and put it too near the atom that it is bonded to."], "notes_on_the_results": {"notes": ["DFT reaches this structure both by itself and after a learned potential has taken the relaxation's first steps. No distortion of lower symmetry was looked for, except any that an order of spins or orbitals brings, so the crystal may be unstable against one.", "Its volume ends 7% smaller than in the measured structure from which it began. The calculation leaves out thermal and zero-point expansion.", "The strongest bonds, judged by their lengths, form separate C₁₄H₁₂O₂NBr groups, and the shortest contact between those is H–H at 2.32 Å. Between atoms other than H it is C–C at 3.12 Å.", "No moments survive from a start with parallel spins.", "The band gap is direct, at the zone-boundary point k = (0.5, 0.5, 0). Here k is in the reciprocal axes of the conventional cell."]}, "run_times": {"relaxation_and_ground_state": ["The learned potential PET-MAD, first guess at the structure, which DFT may not use (60 atoms): 34 s on 4 vCPUs (Intel Xeon).", "r²SCAN+rVV10 single point, 2 runs (60 atoms, 16 k-points, spin-polarised): 16 to 17 s each on 16 vCPUs (AMD EPYC).", "r²SCAN+rVV10 relaxation, 5 runs (60 atoms): from 9 s (18 k-points, 2 steps) to 36 s (16 k-points, 13 steps) on 16 vCPUs (AMD EPYC), summing to 96 s.", "r²SCAN+rVV10 single point with band energies, 2 runs (60 atoms, 18 k-points): 17 s (bands at 31 k-points) and 37 s (bands at 68 k-points) on 16 vCPUs (AMD EPYC).", "Together these used 51 vCPU-minutes."]}}